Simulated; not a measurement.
{"formula": "Ag3Zn", "space_group": "Pmmn", "property": "Bader charges", "method": {"name": "r²SCAN, with Bader's analysis of the density", "program": "our DFT code", "known_error": "In our tests on over 100 crystals, our DFT code's and VASP's mean charges of an element differed by 0.01 e in the median, and by about 0.3 e at most, in perchlorates, where our DFT code's match a calculation with all the electrons."}, "notes": ["A Bader charge is not an oxidation state: in a salt it's usually smaller, and in an alloy it also counts how the atoms share the space.", "Our own script averages the atoms' charges, and gives any maximum of the density on a bond between two like atoms of a non-metal or metalloid to those atoms.", "Electrons between the atoms, as in an electride, count as an atom's unless the density has a maximum there."], "values": {"mean_charges_e": {"Ag": -0.11, "Zn": 0.33}, "mean_basin_volumes_Å3": {"Ag": 17.4, "Zn": 13.7}}, "structure": {"origin_choice": 2, "cell": {"a": 4.664, "b": 5.719, "c": 4.932}, "sites": [["Ag", "2a", 0.25, 0.25, 0.1595], ["Ag", "4e", 0.25, 0.5005, 0.6689], ["Zn", "2b", 0.25, 0.75, 0.1729]], "relaxed_in": "r²SCAN", "starting_structure": "a calculated one from the Alexandria database"}, "ground_state": {"method": "r²SCAN", "program": "our DFT code", "energy_above_hull_meV_per_atom": 18, "magnetic_order": "none"}, "run_times": {"this_property": ["Our DFT code, r²SCAN single point with Bader charges (8 atoms, 672 k-points): 56 s on 4 vCPUs (Intel Xeon)."]}}